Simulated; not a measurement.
{"material": "amorphous Ni₆₇Ir₂₂Al₆P₅", "family": "amorphous metals", "design": {"base": "Ni", "second": "Al", "second_percent": 6, "third": "P", "third_percent": 5, "fourth": "Ir", "fourth_percent": 22}, "nominal_atomic_percent": {"Al": 6.0, "Ir": 22.0, "Ni": 67.0, "P": 5.0}, "method": "One cell of this glass, which learned potentials quenched from the melt and DFT then relaxed. One cell's values scatter about the glass's. So fast a quench leaves more disorder than a real glass has, and the composition may really crystallise or unmix. VASP then calculated the cells in r²SCAN at one k-point, without spin. A cell counts as relaxed if no force is over 0.15 eV/Å. For the moduli, our DFT code relaxed the atoms of this cell further, to a tolerance of 0.01 eV/Å, in r²SCAN at one k-point, at VASP's volume and with spin treated as in VASP. Atoms moved by up to 1.27 Å, so the moduli are of a slightly different structure from the other values'. Our DFT code then relaxed the atoms again under each of six strains, at ±1%. A cell gives no moduli if an atom then moves by over 0.15 Å. One k-point is coarse for a metal, so a finer mesh could move the moduli either way. The moduli are Voigt's averages, an upper bound. Neighbours are counted within the mean of their solid-angle shells (but within 0.4 Å of the sum of their covalent radii for a pair of B or P with B, Si, P or Ge), and their means are over the atoms. The mean bond length averages each kind of bond's median. The formation energy is from the elements' crystals and molecules, whose runs had their own cutoff and k-meshes, with no correction.", "check_against_measurements": {"summary": "Against measurements on amorphous metals, this method's mean error, and its root-mean-square error in a change, were: density 3% high and 9% (31 cases); Young's modulus 9% low and 17% (58 cases, and 2 with no value). Over amorphous materials of all sorts, they were 1% high and 2% for 50 bond lengths, and 1% high and 13% for 53 coordination numbers. No formation energy or thermal conductivity was compared. Magnetisations were compared almost only for alloys rich in Fe, Co and Ni. The spins start parallel, so a dilute alloy can keep a moment here and really be no ferromagnet, as Co₄₅Y₅₅ did, with 0.12 T. Moduli for which DFT relaxed the atoms under strain, as here, weren't compared with measurements. In those that were, a learned potential proposed how the atoms shift, which relaxes them less fully, and so gives stiffer values. So this record's method is probably further below measured moduli, on average, than that comparison shows.", "properties": {"density": {"bar": "missed, with an error in a change of 9%, against a bar of 5.5% and 80% for predicting no change", "least_change_taken_as_resolved": "10%"}, "Young's modulus": {"bar": "unchecked", "least_change_taken_as_resolved": "22%"}}}, "atoms_in_the_cell": {"Al": 6, "Ir": 23, "Ni": 69, "P": 5}, "density_g_per_cm3": 11.976, "youngs_modulus_gpa": 125.692, "mean_coordination": 12.058, "mean_bond_length_angstrom": 2.53, "formation_energy_ev_per_atom": -0.018, "bulk_modulus_gpa": 224.904, "shear_modulus_gpa": 44.671, "failures": [], "structure_from_the_learned_potential": {"cubic_cell_side_angstrom": 10.676, "positions_angstrom": {"Al": [[8.178, 8.881, 3.426], [0.274, 6.001, 1.365], [0.601, 9.87, 0.104], [1.77, 4.056, 7.872], [8.826, 4.17, 7.456], [8.132, 2.285, 2.325]], "Ir": [[8.484, 6.191, 0.646], [3.951, 10.553, 2.777], [1.454, 5.46, 5.393], [9.703, 3.768, 1.134], [1.377, 10.648, 2.607], [2.272, 6.143, 2.978], [6.023, 1.504, 9.458], [6.861, 1.862, 4.949], [4.285, 7.571, 4.303], [8.911, 6.986, 8.899], [9.413, 10.461, 1.787], [2.279, 2.365, 3.344], [7.255, 5.024, 9.296], [4.148, 2.99, 8.062], [7.255, 8.517, 0.888], [8.333, 9.062, 7.702], [10.513, 10.542, 8.433], [2.987, 9.944, 0.478], [4.043, 3.634, 1.924], [5.886, 2.09, 1.37], [8.953, 0.606, 4.137], [10.407, 2.506, 8.431], [6.606, 8.087, 5.177]], "Ni": [[8.153, 2.831, 9.903], [2.03, 9.24, 8.64], [4.837, 5.827, 2.673], [8.206, 0.788, 8.505], [9.065, 9.292, 10.101], [1.216, 1.274, 6.907], [5.612, 5.648, 5.045], [10.055, 1.328, 10.604], [9.849, 4.811, 9.591], [0.411, 4.243, 3.513], [4.703, 1.933, 3.801], [2.925, 0.548, 5.048], [0.084, 8.138, 7.57], [3.544, 5.137, 6.621], [4.878, 8.326, 10.451], [6.895, 2.751, 7.561], [3.751, 9.54, 6.651], [3.935, 1.517, 10.671], [9.167, 3.059, 4.37], [1.651, 4.033, 1.493], [1.344, 8.204, 1.833], [2.597, 7.587, 10.388], [6.403, 7.365, 8.882], [6.206, 3.826, 3.394], [1.77, 1.666, 0.865], [5.741, 8.796, 2.791], [5.249, 10.235, 4.846], [5.745, 4.872, 7.441], [7.452, 10.344, 5.813], [10.657, 5.738, 7.502], [8.965, 1.786, 6.424], [5.948, 9.235, 7.303], [10.585, 1.949, 2.548], [5.091, 3.329, 5.749], [9.601, 5.282, 5.365], [7.107, 4.262, 1.143], [0.227, 3.37, 6.04], [7.398, 4.167, 5.598], [5.454, 0.908, 6.927], [0.537, 1.173, 4.739], [1.484, 5.416, 9.992], [10.566, 9.228, 3.94], [0.276, 7.518, 10.066], [7.037, 6.717, 2.691], [2.872, 3.543, 10.115], [10.512, 6.799, 3.613], [7.536, 6.375, 6.907], [6.672, 0.327, 2.92], [2.054, 1.036, 9.17], [3.574, 4.422, 4.23], [2.095, 6.728, 8.152], [2.319, 8.896, 4.043], [9.683, 8.081, 1.615], [3.466, 5.66, 0.717], [2.688, 2.869, 5.819], [5.495, 10.391, 0.8], [4.224, 5.865, 9.1], [8.696, 5.03, 3.038], [6.674, 9.764, 9.458], [3.712, 7.927, 1.888], [4.907, 7.103, 6.897], [9.825, 10.158, 6.098], [9.162, 7.787, 5.591], [7.721, 0.619, 0.345], [2.673, 7.536, 6.073], [1.406, 9.675, 6.196], [4.271, 10.37, 8.948], [5.264, 3.839, 10.252], [5.856, 6.279, 0.472]], "P": [[3.917, 8.089, 8.508], [7.779, 6.146, 4.666], [3.299, 0.963, 7.272], [0.637, 7.713, 5.452], [0.732, 3.191, 10.347]]}}, "structure_relaxed_by_dft": {"cubic_cell_side_angstrom": 10.681, "positions_angstrom": {"Al": [[8.191, 8.903, 3.487], [0.273, 6.014, 1.434], [0.585, 9.896, 0.12], [1.735, 4.055, 7.886], [8.808, 4.196, 7.461], [8.18, 2.227, 2.222]], "Ir": [[8.519, 6.289, 0.536], [3.955, 10.297, 2.854], [1.479, 5.492, 5.437], [9.722, 3.802, 1.149], [1.442, 0.003, 2.684], [2.327, 6.158, 2.985], [5.977, 1.434, 9.437], [6.842, 1.835, 4.9], [4.263, 7.587, 4.353], [8.93, 6.938, 8.789], [9.416, 10.455, 1.775], [2.266, 2.417, 3.313], [7.25, 5.001, 9.298], [4.11, 2.972, 8.03], [7.29, 8.608, 0.995], [8.354, 9.082, 7.716], [10.499, 10.553, 8.484], [2.946, 9.961, 0.491], [4.057, 3.604, 1.902], [5.957, 2.117, 1.309], [8.965, 0.64, 4.124], [10.346, 2.504, 8.453], [6.625, 8.095, 5.235]], "Ni": [[8.07, 2.799, 10.007], [2.025, 9.255, 8.655], [4.878, 5.837, 2.686], [8.163, 0.8, 8.47], [9.094, 9.179, 10.117], [1.165, 1.31, 6.934], [5.589, 5.641, 5.053], [10.065, 1.391, 10.658], [9.845, 4.808, 9.588], [0.486, 4.263, 3.563], [4.701, 1.807, 3.638], [2.913, 0.57, 5.003], [0.09, 8.168, 7.605], [3.556, 5.129, 6.653], [4.868, 8.331, 10.402], [6.872, 2.752, 7.59], [3.785, 9.593, 6.639], [3.926, 1.534, 0.013], [9.117, 3.126, 4.281], [1.671, 4.069, 1.491], [1.375, 8.213, 1.845], [2.579, 7.582, 10.403], [6.428, 7.365, 8.848], [6.196, 3.797, 3.381], [1.753, 1.695, 0.866], [5.807, 8.678, 2.886], [5.313, 10.248, 4.86], [5.738, 4.832, 7.42], [7.488, 10.352, 5.819], [10.649, 5.755, 7.451], [8.93, 1.847, 6.371], [5.961, 9.285, 7.329], [10.594, 1.937, 2.544], [5.055, 3.273, 5.685], [9.585, 5.32, 5.349], [7.151, 4.338, 1.167], [0.169, 3.407, 6.05], [7.375, 4.132, 5.591], [5.425, 0.948, 6.894], [0.529, 1.295, 4.752], [1.459, 5.399, 10.054], [10.537, 9.287, 3.942], [0.237, 7.475, 10.117], [7.083, 6.656, 2.604], [2.904, 3.571, 10.106], [10.639, 6.854, 3.687], [7.522, 6.339, 6.861], [6.677, 0.264, 2.848], [2.047, 1.033, 9.195], [3.574, 4.419, 4.218], [2.053, 6.662, 8.217], [2.2, 8.773, 4.089], [9.7, 8.061, 1.708], [3.504, 5.659, 0.732], [2.632, 2.899, 5.819], [5.438, 10.4, 0.803], [4.236, 5.849, 9.093], [8.905, 5.206, 2.988], [6.685, 9.695, 9.501], [3.771, 7.916, 1.852], [4.932, 7.105, 6.915], [9.838, 10.2, 6.106], [9.192, 7.796, 5.617], [7.728, 0.57, 0.291], [2.687, 7.579, 6.198], [1.424, 9.75, 6.229], [4.263, 10.357, 8.966], [5.296, 3.802, 10.201], [5.877, 6.298, 0.435]], "P": [[3.852, 8.058, 8.487], [7.739, 6.124, 4.615], [3.241, 0.952, 7.266], [0.67, 7.772, 5.518], [0.74, 3.225, 10.322]]}}, "run_times": ["tight r²SCAN relaxation in our DFT code, 6 runs (97 to 103 atoms): 40 to 155 s each on 16 vCPUs (AMD EPYC).", "r²SCAN relaxations in our DFT code at a strain of each sign, 23 runs (97 to 103 atoms): 65 to 480 s each on 16 vCPUs (AMD EPYC, Intel Xeon)."]}